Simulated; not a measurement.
{"subject": "Diffusion of one Cr adatom on Ni(100)", "series": ["Adatoms on Ni(100), in which the adatom changes", "Cr adatoms on metals' fcc (100) faces, in which the substrate's metal changes"], "substrate": "The cell has Ni₈₀ and one adatom, in 10.05 × 10.05 Å at 90°, and is 23.0 Å high. It was cut from the fcc crystal (a = 3.554 Å in RPBE), with close-packed rows along x, and its lowest 32 atoms are held. In RPBE the slab's moments of over 0.3 μB are all parallel. The clean slab was relaxed in each semilocal method, also from one random shake, which found nothing lower by over 0.02 eV. No other reconstruction was tried, whatever the real face does.", "method": {"RPBE": "Plane-wave PAW in the DFT code, with a cutoff of 420 eV (the middle of a smooth one), 3 × 3 k-points centred on Γ, Gaussian smearing of 0.15 eV extrapolated to zero, and a dipole correction. Spin is collinear, with a free moment. Each site and saddle is converged to 0.03 eV/Å on DFT's own forces, and each saddle's DFT curvature along its path is negative or nearly zero, unless a doubt says otherwise. Forces had an SCF tolerance of 1e-6 eV an atom, which is looser than the default. Each energy had the default, and the program's search for lower electronic states. In a magnetic slab that search keeps the order of the slab's moments.", "r²SCAN+rVV10": "Converged in the same way at its own lattice constant (-2.5%), with a cutoff of 510 eV. Its points began at RPBE's, and it had no search of its own for other sites or paths.", "search": "The learned potential PET-OMat-S v1.0.0, corrected to this case's 12 RPBE points, proposed the structures. From 5 unlike places it found 1 site and traced 1 path between sites, and 2 exchanges with one surface atom, of which DFT followed the lowest if it came within about 0.6 eV of the hops. Every energy here is DFT's, but which sites a saddle joins, and the stability of each point in other directions, rest on that corrected potential. An exchange that DFT didn't follow can still end far below the adatom's lowest site.", "left_out": "The energies have no zero-point or thermal part, and no spin–orbit coupling. The cell is neutral, and the surface has no defects but those named."}, "known_errors": ["Against 87 measured barriers on flat faces, mostly of metals, r²SCAN+rVV10's median error is 26% (0.08 eV), more often too high than too low, which misses our mark of 20%. Between cases that share an adatom or a substrate and differ by over 0.1 eV, it has the right order in 169 of 186 pairs, with a mean error of 47% of the mean difference. The measurements have errors too, and those of different laboratories sometimes differ severalfold. On the 67 that all three have, the median errors are 25% in r²SCAN+rVV10, 26% in PBEsol and 19% in RPBE.", "Against 26 measured adsorption energies of metal atoms, nearly all on metals, r²SCAN+rVV10's median error is 26% (0.53 eV; always guessing the measured median gives 15%), and it binds too strongly in 21. That misses our mark of 10%.", "A harder search from other starts, begun on another potential, was made for 24 random cases of this sort. It changed none of 31 barriers by over 0.03 eV, and 2 more had a value in only one of the searches. Rearranged structures are only met by chance, and it met one over 0.1 eV below the usual search's lowest in 1 of those cases. In one its lowest site was 1.6 eV (20%) higher.", "In 15 random cases on flat metals, two more layers with a finer k-mesh and more vacuum changed barriers by a mean of 0.01 eV (2% of their mean size) and at most 0.03 eV, and adsorption energies by a mean of 0.04 eV (1% or less of their mean size) and at most 0.14 eV. In 1 case the larger cell gave no barrier. In one more the two cells' lowest sites were unlike structures, 2.8 eV apart.", "In 11 random cases on flat metals, a wider cell changed barriers by a mean of 0.01 eV (3% of their mean size) and at most 0.07 eV, and adsorption energies by a mean of 0.04 eV (1% of their mean size) and at most 0.11 eV. In one more the two cells' lowest sites were unlike structures, 1.1 eV apart."], "meanings": "An adsorption energy is from the clean slab and the free atom, and is negative where the atom binds. A barrier for hopping is the highest saddle on the lowest route that was found from the adatom's lowest site to a copy of it, less that site's energy. A structure counts as rearranged, and not as a site, if an atom of the slab has left its place, or if the adatom lies over 2 Å below where it would touch the slab from above (by covalent radii).", "energies_eV": {"barrier for hopping, in the easiest direction": {"RPBE": 0.424, "r²SCAN+rVV10": 0.403}, "adsorption energy": {"RPBE": -2.596, "r²SCAN+rVV10": -3.031}}, "rates_per_second": {"about": "At 25, 100, 250 and 400 °C, for crossing one copy of that saddle from the site that its barrier counts from, by transition-state theory with no tunnelling or recrossing. Every method takes RPBE's prefactors, which treat the adatom alone, on a held slab, as a quantum harmonic oscillator. The prefactors haven't been checked against measurements, and an error of 0.1 eV in a barrier changes a rate 49-fold at 25 °C and 5.6-fold at 400 °C.", "hopping, in the easiest direction": {"prefactor": "3.1e12, 3.1e12, 3.1e12, 3.0e12 (from vibrations of 3.2, 3.3 and 4.6 THz at the site, and 3.2 and 4.9 THz across the saddle)", "RPBE": "2.1e5, 5.7e6, 2.5e8, 2.0e9", "r²SCAN+rVV10": "4.7e5, 1.1e7, 4.0e8, 2.9e9"}}, "routes_in_RPBE": {"barrier for hopping, in the easiest direction": "Routes of this height span the whole plane. On the corrected potential one of them has 1 move, of 2.5 Å, and advances by (2.5, 0.0) Å."}, "sites_and_saddles_in_RPBE": {"lowest site": {"place": "a fourfold hollow", "nearest_neighbours_A": "1 Ni at 2.48, 2 Ni at 2.49, 1 Ni at 2.50", "height_over_the_clean_slab's_outermost_atom_A": 1.73, "most_displaced_atom_of_the_slab": "Ni, by 0.03 Å", "adatom's_Bader_charge_e": 0.55, "adatom's_Hirshfeld_moment_muB_along_the_top_layer's": -4.02, "change_in_the_work_function_eV": -0.58, "atoms_around_the_adatom_A": "Cr 0.00 0.00 0.00; Ni 1.27 1.27 -1.72; Ni -1.28 1.27 -1.72; Ni 1.27 -1.29 -1.72; Ni -1.28 -1.29 -1.71; Ni 0.00 -0.01 -3.43"}, "saddle of the hop": {"energy_over_the_lowest_site_eV": 0.424, "place": "a bridge", "nearest_neighbours_A": "2 Ni at 2.37", "height_over_the_clean_slab's_outermost_atom_A": 1.91, "most_displaced_atom_of_the_slab": "Ni, by 0.09 Å", "adatom's_Bader_charge_e": 0.52, "adatom's_Hirshfeld_moment_muB_along_the_top_layer's": -4.31, "change_in_the_work_function_eV": -0.68, "adatom's_rough_share_of_the_motion_along_the_path": 0.96, "atoms_around_the_adatom_A": "Cr 0.00 0.00 0.00; Ni -1.32 0.00 -1.98; Ni 1.32 0.00 -1.98; Ni -1.25 -2.48 -1.88; Ni -1.25 2.48 -1.88; Ni 1.26 -2.48 -1.88; Ni 1.26 2.48 -1.88; Ni 0.00 -1.27 -3.64; Ni 0.00 1.27 -3.64"}}, "clean_surface": {"work_function_eV": {"RPBE": 4.72, "r²SCAN+rVV10": 5.06}, "top_layer's_d_band_centre_from_the_Fermi_level_eV": {"RPBE": {"Ni": -1.35}}, "largest_Hirshfeld_moment_of_an_atom_muB": {"RPBE": 0.75, "r²SCAN+rVV10": 0.79}}, "free_atom": {"moment_muB": {"RPBE": 6.0, "r²SCAN+rVV10": 6.0}}, "run_times": ["r²SCAN+rVV10 relaxation of a bulk metal in the DFT code (1 atoms): 9 s on 8 vCPUs (AMD EPYC).", "r²SCAN+rVV10 relaxation of a clean slab (80 atoms): 512 s on 16 vCPUs (AMD EPYC).", "RPBE relaxation of a bulk metal in the DFT code (1 atoms): 8 s on 8 vCPUs (AMD EPYC).", "RPBE relaxation of a clean slab, 2 runs (80 atoms): 27 to 224 s each on 16 vCPUs (AMD EPYC).", "search for sites and paths on the learned potential PET-OMat-S v1.0.0 (81 atoms): 96 s on 8 vCPUs (AMD EPYC).", "RPBE single points that steer the search in the DFT code, 3 runs (81 atoms): 14 to 23 s each on one H100.", "search for sites and paths on the learned potential PET-OMat-S v1.0.0, corrected to the DFT points so far, 2 runs (81 atoms): 130 to 166 s each on 8 vCPUs (AMD EPYC, Intel Xeon).", "RPBE points that settle a minimum, and its search for lower states, in the DFT code (81 atoms): 43 s on one H100.", "RPBE points that settle a saddle, and its search for lower states, in the DFT code (81 atoms): 50 s on one H100.", "RPBE single point of a clean slab, with the search for lower states, in the DFT code (80 atoms): 217 s on 16 vCPUs (AMD EPYC).", "RPBE states of a free atom in the DFT code (1 atoms): 10 s on 8 vCPUs (AMD EPYC).", "RPBE single points for the adatom's vibrations in the DFT code, 2 runs (81 atoms): 29 to 33 s each on one H100.", "r²SCAN+rVV10 single point of a clean slab, with the search for lower states, in the DFT code (80 atoms): 424 s on 16 vCPUs (AMD EPYC).", "r²SCAN+rVV10 states of a free atom in the DFT code (1 atoms): 31 s on 8 vCPUs (AMD EPYC).", "r²SCAN+rVV10 points that settle a minimum, and its search for lower states, in the DFT code (81 atoms): 96 s on one H100.", "r²SCAN+rVV10 points that settle a saddle, and its search for lower states, in the DFT code (81 atoms): 84 s on one H100."]}